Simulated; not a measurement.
{"formula": "Ca8Al3", "space_group": "P-1", "property": "surface energy and work function", "of": {"face": "(1 -1 0)", "terminations": ["Ca, with Ca at 0.63 Å and Ca at 0.83 Å beneath it as cut", "Ca, with Ca2Al2 at 0.32 Å beneath it as cut"]}, "method": {"name": "r²SCAN on a slab", "program": "dft", "known_error": "In our r²SCAN tests on four faces of Fe and Ni, work functions were 0.25 to 1.0 eV too low, and Fe's mean surface energy matched measurement; other magnets' are untested."}, "notes": ["The slab was started in the crystal's magnetic order, and no other was tried at the face.", "The surface stress is rough: in our test on one face of a metal, it went from 0.8 to 1.9 N/m with the mesh and the thickness.", "The cut breaks 17.4 Ca–Ca (3.54 to 4.08 Å) and 11.6 Ca–Al (3.19 to 3.66 Å) bonds per nm², for the two new faces together.", "The slab's two sides differ, so its energy and stress are their means, and any pair of numbers is in the order of the terminations.", "The slab is bare and stoichiometric. A learned potential (PET-OMat) chose its cut and starting positions, from which r²SCAN relaxed it, with its middle held. A reconstruction may have been missed, and no other thickness was tried."], "caution": "Some of these results are doubtful; see the notes after them.", "structure": {"cell": {"a": 9.463, "b": 9.54, "c": 9.608, "alpha": 99.04, "beta": 100.94, "gamma": 119.75}, "sites": [["Ca", "2i", 0.033, 0.702, 0.1494], ["Ca", "2i", 0.0439, 0.7102, 0.7969], ["Ca", "2i", 0.1677, 0.122, 0.3901], ["Ca", "2i", 0.2018, 0.4974, 0.6107], ["Ca", "2i", 0.2742, 0.152, 0.8004], ["Ca", "2i", 0.3793, 0.4006, 0.149], ["Ca", "2i", 0.4206, 0.7687, 0.3937], ["Ca", "2i", 0.4622, 0.0612, 0.1707], ["Al", "1a", 0, 0, 0], ["Al", "1h", 0.5, 0.5, 0.5], ["Al", "2i", 0.1762, 0.8403, 0.5262], ["Al", "2i", 0.3267, 0.6623, 0.9998]], "relaxed_in": "r²SCAN", "starting_structure": "a calculated one from the Materials Project", "slab": {"atoms": 44, "thickness_A": 16.4, "surface_cell": {"a": 9.54, "b": 9.61, "gamma": 110.2}}}, "values": {"mean_surface_energy_J_per_m2": 0.68, "work_function_eV": [3.1, 3.03], "mean_tensile_surface_stress_averaged_over_directions_N_per_m": 0.5, "outer_atoms_move_out_from_slab_middle_A": [{"Ca": -0.12}, {"Ca": -0.01}]}, "ground_state": {"method": "r²SCAN", "program": "dft", "energy_above_hull_meV_per_atom": 0, "magnetic_order": "ferromagnetic", "kind_of_order_is_decided_in_this_method": false}, "notes_on_the_results": {"notes": ["Relaxing moves Ca atoms by up to 1.6 Å, so the values are of a face that has rearranged, and may no longer end as it was cut.", "Another cut of this face gives 0.66 J/m², as the mean of its two sides.", "Another cut of this face gives 0.7 J/m².", "The remaining notes are on the crystal's structure and ground state.", "The magnetic order is undecided, since a rougher run with opposed spins, which are slight within the atomic spheres, ended near or below parallel spins and wasn't followed up. DFT often gives a metal weak moments that the real one lacks, so this one's may not be real."]}, "run_times": {"this_property": ["The learned potential PET-OMat, first guess at the structure, which DFT may not use (22 atoms): 7 s on 4 vCPUs (Intel Xeon).", "The learned potential PET-OMat, screening and relaxations of candidate slabs, 3 runs (at most 96 atoms): from 88 s (1 face) to 7.4 min (13 faces) on 16 vCPUs (AMD EPYC), summing to 11 min.", "r²SCAN relaxation in a fixed cell, 7 runs (spin-polarised, cell with vacuum): from 7.8 min (44 atoms, 16 k-points, 5 steps) to 24 min (88 atoms, 8 k-points, 6 steps) on 16 vCPUs (Intel Xeon), summing to 95 min.", "r²SCAN relaxation in a fixed cell (88 atoms, 8 k-points, spin-polarised, cell with vacuum, 6 steps): 19 min on 32 vCPUs (Intel Xeon).", "r²SCAN single point, 13 runs (spin-polarised): from 4.0 min (44 atoms, 162 k-points) to 35 min (88 atoms, 18 k-points, cell with vacuum) on 16 vCPUs, summing to 3.0 h.", "Together these used 87 vCPU-hours.", "These runs were for 8 cuts of its faces together."]}}